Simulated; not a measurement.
{"material": "amorphous SiO₂/largely crystalline HfO₂ with an oxide layer of W, at 3.6×10¹⁴ cations/cm²", "family": "thinner and thicker dipole layers between amorphous silica and largely crystalline hafnia", "design": {"dopant": "W", "codopant": null, "share": 50, "cations": 4}, "added_cations_1e14_per_cm2": {"W": 3.63}, "method": "Learned potentials made this structure. NEP89 quenched the two films, and PET-MAD relaxed them, and then, with every mass set to 25 u, melted the middle of the stack at 5000 K, held it at 3200 K for 4.5 ps, cooled it to 1400 K in 9 ps and then to 100 K, and relaxed it. r²SCAN at 500 eV (PAW, Γ point, dipole correction) then relaxed it for up to 12 steps, towards 0.12 eV/Å. Atoms tagged 0 stayed where the potentials put them, and those tagged 2 moved as one body. The undoped stacks' and crystalline oxides' values were calculated beforehand in the DFT code, with the same PAW files. A threshold shift is the vacuum step of a blank, which is the same stack with a layer of HfO₂, less this stack's. The blank's layer has as many cations as this one. What HSE06 adds to the blank is taken from a blank with eight. No cell was tested for whether bonds still join the silica to the hafnia.", "check_against_measurements": "At this dose the method failed its check. With La, Al and Y, mean shifts from the blank were 0.165 V off, where predicting no shift gives 0.166, though the three came out in the measured order. From the stack with no layer, which wasn't the check's zero, they were 0.05 V off. The measured values were interpolated or scaled from other doses, and the other elements and quantities are unchecked at this one. No measured shift was compared for W.", "limits": "There is no silicon channel, gate metal or fixed charge, and the layer was put at the interface by hand. The potentials have no explicit long-range electrostatics. PET-MAD's energies favour large dipoles more than r²SCAN's do, so it probably exaggerates differences between layers. The slab's free faces can set its gap. The melt's height is fixed by an assumed volume for each oxide, which the added thickness mostly repeats.", "note": "This is one small glass. Its step scatters from glass to glass by 0.6 to 1.2 V, depending on the layer, so only the mean of many is a prediction. A state's shares are as the DFT code divides it among the atoms, and another division would give other shares.", "zero_of_the_shifts": "The blank only adds HfO₂ to HfO₂, which should shift nothing, yet its vacuum step lies 0.21 ± 0.05 V from that of the stack with no layer, for an unknown cause. So the zero of these shifts is unsure by about that much, and those from the blank were mostly more negative than the measured ones. This layer's mean shift is negative from the blank and positive from the stack with no layer, so the calculation doesn't show which way it moves a threshold.", "threshold_shift_of_all_cells_V": {"mean": -0.189, "standard_error": 0.075, "cells": 126, "mean_from_the_stack_with_no_layer": 0.023}, "r2SCAN": {"vacuum_step_hafnia_less_silica_eV": -1.092, "slab_gap_eV": 3.138, "highest_filled_state_shares": {"O": 0.95, "Si": 0.0, "Hf": 0.05, "W": 0.0}, "lowest_empty_state_shares": {"O": 0.4, "Si": 0.01, "Hf": 0.03, "W": 0.56}, "threshold_shift_V": -0.296, "largest_force_left_eV_per_angstrom": 0.079, "dopants": {"W": {"effective_coordination_number": 4.33, "oxygen_bond_angstrom": 1.828, "share_of_its_oxygens_on_Si": 0.22, "share_of_its_oxygens_on_Hf": 0.56}}, "Si_O_Si_bridges": 45, "oxygens_on_one_Si": 6, "O_O_bonds": 0}, "structure_from_the_learned_potentials": {"cell_angstrom": [10.5, 10.5, 29.0], "elements": "O O Si O Si O O O O O Si Si O O O O O O O Si O O Si O O O O O Si O O O O Si O Si O Si O O Si O O O Si O O O Si O Si Si Si Si Si O O O O O O O O O Si Si Si Si O Si O Si O O O Hf O O O O O O O Hf Hf O O O O O Hf Hf O O O O O O Hf Hf O O Hf O Hf O O Hf Hf O Hf Hf O O Hf O Hf O O Hf O O O O O O Hf O Hf O O Hf O O O Hf O Hf Hf O O Hf Hf O W O O W O O W O O O O O O O O W", "tags": "1110110010000111110001001100101010111010100110110100000000110000011111112122121211122221112122111121111112211221122212222121222211221112112221121111111111111111", "positions_angstrom": [[1.034, 3.602, 11.761], [10.302, 3.936, 9.506], [2.154, 0.553, 9.637], [2.556, 7.418, 8.871], [0.104, 2.791, 10.639], [6.958, 8.731, 12.908], [2.048, 0.667, 8.044], [3.734, 3.728, 6.111], [1.664, 9.547, 10.015], [0.396, 8.59, 7.827], [4.088, 7.032, 8.521], [5.14, 9.681, 6.992], [4.251, 5.845, 7.433], [3.151, 1.167, 14.012], [9.497, 8.051, 12.38], [7.585, 3.842, 12.852], [0.069, 7.404, 10.041], [0.825, 6.122, 12.096], [7.866, 5.01, 7.722], [4.957, 4.532, 6.795], [5.914, 10.472, 8.193], [8.187, 0.024, 9.554], [1.022, 4.642, 8.684], [4.654, 8.32, 7.731], [6.37, 1.6, 10.567], [6.334, 8.845, 10.321], [7.579, 8.41, 8.022], [7.849, 2.363, 8.461], [8.34, 8.196, 13.488], [9.134, 9.117, 5.95], [9.159, 0.791, 18.133], [1.551, 3.405, 7.772], [7.156, 4.204, 10.13], [1.189, 8.236, 9.175], [5.103, 10.407, 12.067], [10.012, 6.825, 11.449], [6.056, 5.679, 11.971], [7.139, 3.821, 8.541], [3.354, 5.414, 11.953], [9.204, 5.132, 5.579], [1.842, 5.02, 11.47], [6.347, 9.361, 5.916], [3.873, 10.435, 6.319], [2.037, 5.097, 9.841], [5.749, 8.954, 11.838], [7.524, 7.031, 5.835], [4.618, 7.813, 12.069], [1.075, 1.576, 10.245], [2.306, 0.413, 6.46], [3.689, 0.88, 10.082], [7.704, 5.474, 6.173], [7.001, 9.549, 9.017], [0.225, 5.644, 5.966], [2.143, 3.384, 6.231], [7.676, 8.526, 6.397], [5.615, 3.677, 8.012], [6.231, 4.824, 5.766], [2.024, 1.841, 5.727], [4.767, 6.468, 9.86], [9.105, 2.152, 10.875], [0.423, 7.21, 5.51], [0.58, 5.734, 7.56], [1.295, 9.807, 5.795], [1.266, 4.502, 5.402], [0.193, 8.676, 6.235], [4.649, 6.297, 11.472], [7.408, 4.86, 11.592], [7.887, 1.58, 9.915], [8.734, 5.812, 11.406], [4.88, 1.234, 11.145], [4.318, 2.46, 12.055], [4.127, 2.42, 13.683], [9.186, 6.9, 21.764], [8.416, 1.41, 13.809], [7.436, 9.653, 23.537], [5.689, 8.364, 23.158], [3.897, 0.242, 19.988], [2.191, 4.38, 21.574], [9.314, 5.722, 17.695], [3.94, 1.97, 23.596], [0.388, 0.266, 16.24], [2.346, 2.498, 19.149], [5.765, 8.051, 17.545], [9.193, 3.121, 23.162], [0.438, 0.536, 22.063], [5.694, 4.372, 21.577], [0.442, 1.97, 23.591], [2.112, 8.046, 17.687], [0.565, 0.338, 19.862], [7.628, 3.566, 18.535], [9.187, 8.365, 23.156], [9.241, 9.593, 19.422], [3.934, 9.654, 23.532], [7.438, 7.212, 23.584], [10.403, 3.193, 18.99], [3.907, 1.846, 16.446], [3.954, 5.407, 19.96], [5.747, 0.285, 17.973], [7.438, 5.781, 22.057], [7.312, 1.603, 18.213], [4.17, 3.903, 17.973], [1.505, 2.532, 16.448], [5.919, 9.299, 19.361], [2.365, 0.25, 17.895], [2.218, 9.411, 19.463], [3.935, 7.214, 23.583], [3.938, 4.41, 23.529], [2.235, 4.44, 19.4], [0.618, 1.584, 18.111], [0.434, 9.656, 23.528], [3.937, 5.783, 22.057], [0.499, 6.927, 18.098], [7.33, 5.569, 19.982], [7.442, 1.968, 23.598], [3.939, 0.536, 22.07], [0.44, 4.411, 23.525], [2.998, 3.884, 16.333], [5.692, 9.623, 21.579], [2.189, 6.903, 21.76], [5.693, 3.118, 23.164], [2.191, 1.65, 21.775], [1.75, 5.21, 17.589], [5.688, 6.897, 21.767], [0.462, 8.258, 19.678], [2.186, 9.626, 21.574], [9.191, 4.375, 21.574], [2.191, 3.122, 23.16], [5.691, 1.647, 21.782], [4.074, 1.621, 18.448], [9.902, 8.759, 17.539], [9.189, 1.651, 21.778], [7.44, 0.533, 22.071], [0.481, 5.639, 19.843], [10.257, 7.087, 15.866], [7.678, 8.408, 19.366], [2.187, 8.366, 23.153], [1.439, 9.02, 14.849], [5.727, 4.42, 19.423], [0.437, 5.785, 22.052], [7.443, 4.409, 23.532], [9.182, 9.626, 21.577], [9.092, 4.583, 19.425], [2.547, 0.454, 15.743], [0.439, 7.215, 23.579], [8.549, 5.81, 15.906], [3.582, 3.751, 14.429], [8.978, 9.249, 14.601], [10.413, 9.044, 15.714], [5.662, 2.449, 19.392], [6.964, 5.742, 16.519], [4.032, 7.895, 17.132], [8.741, 4.199, 15.175], [7.462, 0.373, 19.953], [7.378, 2.184, 16.195], [5.726, 2.231, 14.129], [3.807, 9.288, 15.996], [8.147, 6.829, 14.357], [4.004, 8.337, 19.137], [3.873, 6.316, 16.378], [7.485, 2.674, 14.432]]}, "structure_after_r2SCAN": {"cell_angstrom": [10.5, 10.5, 29.0], "elements": "O O Si O Si O O O O O Si Si O O O O O O O Si O O Si O O O O O Si O O O O Si O Si O Si O O Si O O O Si O O O Si O Si Si Si Si Si O O O O O O O O O Si Si Si Si O Si O Si O O O Hf O O O O O O O Hf Hf O O O O O Hf Hf O O O O O O Hf Hf O O Hf O Hf O O Hf Hf O Hf Hf O O Hf O Hf O O Hf O O O O O O Hf O Hf O O Hf O O O Hf O Hf Hf O O Hf Hf O W O O W O O W O O O O O O O O W", "tags": "1110110010000111110001001100101010111010100110110100000000110000011111112122121211122221112122111121111112211221122212222121222211221112112221121111111111111111", "positions_angstrom": [[1.04, 3.621, 11.766], [10.308, 3.928, 9.507], [2.167, 0.552, 9.635], [2.556, 7.418, 8.871], [0.125, 2.791, 10.646], [7.007, 8.859, 12.894], [2.048, 0.667, 8.044], [3.734, 3.728, 6.111], [1.675, 9.548, 10.012], [0.396, 8.59, 7.827], [4.088, 7.032, 8.521], [5.14, 9.681, 6.992], [4.251, 5.845, 7.433], [3.304, 1.318, 13.882], [9.527, 8.119, 12.344], [7.705, 3.953, 12.787], [0.075, 7.41, 10.022], [0.777, 6.127, 12.091], [7.866, 5.01, 7.722], [4.957, 4.532, 6.795], [5.914, 10.472, 8.193], [8.216, 0.009, 9.52], [1.022, 4.642, 8.684], [4.654, 8.32, 7.731], [6.411, 1.583, 10.522], [6.345, 8.863, 10.328], [7.579, 8.41, 8.022], [7.849, 2.363, 8.461], [8.394, 8.326, 13.467], [9.134, 9.117, 5.95], [9.42, 0.898, 17.981], [1.551, 3.405, 7.772], [7.153, 4.226, 10.116], [1.189, 8.236, 9.175], [5.111, 10.459, 12.041], [10.0, 6.872, 11.428], [6.037, 5.686, 11.968], [7.139, 3.821, 8.541], [3.325, 5.497, 11.943], [9.204, 5.132, 5.579], [1.825, 5.05, 11.469], [6.347, 9.361, 5.916], [3.873, 10.435, 6.319], [2.025, 5.11, 9.841], [5.772, 9.008, 11.845], [7.524, 7.031, 5.835], [4.658, 7.856, 12.099], [1.111, 1.588, 10.257], [2.306, 0.413, 6.46], [3.703, 0.888, 10.06], [7.704, 5.474, 6.173], [7.001, 9.549, 9.017], [0.225, 5.644, 5.966], [2.143, 3.384, 6.231], [7.676, 8.526, 6.397], [5.615, 3.677, 8.012], [6.231, 4.824, 5.766], [2.024, 1.841, 5.727], [4.77, 6.507, 9.872], [9.132, 2.132, 10.86], [0.423, 7.21, 5.51], [0.58, 5.734, 7.56], [1.295, 9.807, 5.795], [1.266, 4.502, 5.402], [0.193, 8.676, 6.235], [4.646, 6.346, 11.484], [7.409, 4.942, 11.54], [7.927, 1.562, 9.894], [8.686, 5.931, 11.318], [4.914, 1.264, 11.086], [4.437, 2.568, 11.93], [4.321, 2.539, 13.561], [9.488, 7.008, 21.602], [8.65, 1.556, 13.762], [7.738, 9.761, 23.376], [5.991, 8.472, 22.996], [4.187, 0.364, 19.821], [2.493, 4.488, 21.413], [9.592, 5.846, 17.556], [4.242, 2.078, 23.435], [0.602, 0.373, 16.063], [2.604, 2.628, 18.986], [6.051, 8.298, 17.339], [9.494, 3.23, 23.0], [0.74, 0.644, 21.902], [5.996, 4.48, 21.416], [0.744, 2.078, 23.429], [2.403, 8.167, 17.525], [0.847, 0.451, 19.705], [7.923, 3.672, 18.44], [9.489, 8.473, 22.995], [9.514, 9.695, 19.264], [4.236, 9.762, 23.37], [7.74, 7.321, 23.423], [10.662, 3.316, 18.81], [4.114, 1.976, 16.293], [4.258, 5.546, 19.8], [6.008, 0.448, 17.814], [7.74, 5.889, 21.896], [7.58, 1.734, 18.09], [4.407, 4.026, 17.83], [1.716, 2.62, 16.281], [6.182, 9.452, 19.194], [2.615, 0.373, 17.735], [2.492, 9.529, 19.302], [4.237, 7.323, 23.422], [4.24, 4.518, 23.368], [2.549, 4.569, 19.237], [0.862, 1.701, 17.963], [0.736, 9.764, 23.367], [4.238, 5.891, 21.896], [0.8, 7.035, 17.92], [7.624, 5.701, 19.824], [7.744, 2.076, 23.437], [4.241, 0.644, 21.908], [0.742, 4.519, 23.364], [3.218, 3.95, 16.189], [5.994, 9.731, 21.418], [2.491, 7.011, 21.598], [5.994, 3.226, 23.003], [2.493, 1.758, 21.614], [2.031, 5.33, 17.413], [5.99, 7.005, 21.606], [0.749, 8.37, 19.509], [2.488, 9.734, 21.412], [9.492, 4.483, 21.413], [2.493, 3.23, 22.998], [5.993, 1.755, 21.621], [4.341, 1.749, 18.287], [10.174, 8.863, 17.387], [9.491, 1.759, 21.616], [7.742, 0.642, 21.909], [0.793, 5.762, 19.676], [10.408, 7.198, 15.675], [7.937, 8.543, 19.21], [2.489, 8.475, 22.992], [1.612, 9.074, 14.691], [6.024, 4.555, 19.255], [0.739, 5.893, 21.891], [7.745, 4.517, 23.371], [9.484, 9.734, 21.416], [9.388, 4.716, 19.283], [2.729, 0.568, 15.588], [0.741, 7.323, 23.418], [8.717, 5.936, 15.828], [3.819, 3.89, 14.293], [9.083, 9.392, 14.524], [10.593, 9.16, 15.554], [5.917, 2.591, 19.241], [7.178, 5.829, 16.558], [4.316, 8.082, 16.944], [8.91, 4.332, 15.062], [7.733, 0.495, 19.8], [7.52, 2.352, 16.1], [5.914, 2.285, 13.985], [4.04, 9.46, 15.795], [8.17, 6.965, 14.337], [4.29, 8.469, 18.96], [4.212, 6.511, 16.197], [7.656, 2.793, 14.336]]}, "run_times": ["melt and quench of 2 cells with the learned potential PET-MAD, 64 runs (160 atoms): 2,167 to 4,503 s each on 4 vCPUs (AMD EPYC, Intel Xeon).", "r²SCAN relaxation, 128 runs (160 atoms): 120 to 863 s each on 16 vCPUs (AMD EPYC, Intel Xeon).", "HSE06 single point, 4 runs (160 atoms): 440 to 1,287 s each on 16 vCPUs (AMD EPYC, Intel Xeon)."]}